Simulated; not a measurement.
{"formula": "NbV2Au2", "space_group": "I4/mmm", "property": "electric field gradients and quadrupole couplings", "method": {"name": "r²SCAN", "program": "dft", "known_error": "These runs use the DFT code's usual PAW data, as the ground state did."}, "notes": ["The gradients are for atoms at rest. Vzz is the tensor's principal value of largest size. A coupling is the size of eQVzz/h, for the isotope's tabulated quadrupole moment Q (Stone, IAEA, INDC(NDS)-0833, 2021).", "Spin–orbit coupling is left out, which can move the gradients at and beside Au. In our tests it moved some heavy elements' by next to nothing, and Bi's in Bi₂Se₃ by over half.", "The gradients are those of the magnetic state, whose order, uneven filling of the orbitals or slight distortion can give a site a gradient or an asymmetry that the structure's symmetry forbids. Where it makes a site's atoms differ, the largest is given. An NQR line leaves out the hyperfine field of that order, which would split it.", "The remaining notes are on the crystal's structure and ground state.", "r²SCAN can give a metal moments that are too large, or that the real one lacks, and can choose the wrong order.", "r²SCAN's large moments on V made several metals' volumes over 5% too large in our tests."], "caution": "Some of these results are doubtful; see the notes after them.", "values": {"sites": {"Nb": {"Vzz_1e21_V_per_m2": 1.85, "asymmetry": 0.07, "isotope": "93Nb", "quadrupole_coupling_size_MHz": 14.3, "highest_NQR_line_MHz": 2.39}, "V": {"Vzz_1e21_V_per_m2": 0.58, "asymmetry": 0.36, "isotope": "51V", "quadrupole_coupling_size_MHz": 0.726, "highest_NQR_line_MHz": 0.153}, "Au": {"Vzz_1e21_V_per_m2": -10.6, "asymmetry": 0.07, "Vzz_axis": "along c (towards a neighbouring Nb)", "isotope": "197Au", "quadrupole_coupling_size_MHz": 140, "highest_NQR_line_MHz": 69.9}}}, "structure": {"cell": {"a": 3.284, "c": 15.122}, "sites": [["Nb", "2a", 0, 0, 0], ["V", "4e", 0, 0, 0.4028], ["Au", "4e", 0, 0, 0.1952]], "relaxed_in": "r²SCAN", "starting_structure": "a calculated one from the Open Quantum Materials Database"}, "ground_state": {"method": "r²SCAN", "program": "dft", "energy_above_hull_meV_per_atom": 24, "magnetic_order": "antiferromagnetic"}, "notes_on_the_results": {"notes": ["By Löwdin's projections in the DFT code, Au's d orbitals hold 9.65 electrons, and dxy + dx²−y² − (dxz + dyz)/2 − dz² is +0.04, with z along the axis of Vzz. These counts move charge from anions to cations, so they compare only between sites with like neighbours, and to about 0.03 electron. A positive imbalance makes Vzz more positive, but uneven p orbitals, which aren't counted, often outweigh it.", "The gradient at Au is less sure than the known error says. Those of linear gold(I) were 11 to 38% too small, and those of square-planar gold(III) up to 1.9 mm/s off, most of all where the measured one is near zero.", "At Nb and V, a coarser mesh of k-points may change the gradient by up to a quarter, or by 0.04 × 10²¹ V/m² where it is small."]}, "run_times": {"this_property": ["r²SCAN single point with electric field gradients (10 atoms, 2,496 k-points, spin-polarised): 2.7 min on 16 vCPUs (Intel Xeon).", "r²SCAN single point with electric field gradients on a coarser k-mesh as a check (10 atoms, 1,200 k-points, spin-polarised): 2.1 min on 16 vCPUs (Intel Xeon).", "r²SCAN single point (10 atoms, 576 k-points, spin-polarised): 35 s on 16 vCPUs (AMD EPYC).", "Together these used 86 vCPU-minutes."]}}